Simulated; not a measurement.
{"step": "NH3* + I* → NH2* + HI*", "face": "NiSi₂(111)", "about": "Part of a network of reactions for the thermal atomic layer deposition of NiSi2 on itself. The slab was cut from the crystal at rev-vdW-DF2's lattice (a = 5.437 Å), and is 10.9 Å thick, with its lowest 50% of atoms held and Si outermost. In rev-vdW-DF2 it had the lowest surface energy of 18 endings of 9 low-index faces that aren't polar, each in its smallest cell, at chemical potentials midway between those of the film's equilibria with its two neighbouring solids. In rev-vdW-DF2's tests of this slab with Cl, CO and an adatom, a finer k-mesh than the energies' moved an energy of adsorption by up to 0.02 eV (2.5%), a wider cell (where the site was the same) by 0.009 eV (1.1%), and more held layers by 0.01 eV (1.2%), where the percentages are of those energies' mean size.", "method": "Plane-wave PAW DFT in our DFT code. rev-vdW-DF2 made the structures and vibrations, from starts that learned potentials proposed, and r²SCAN+rVV10, optB88-vdW and RPBE are single points on those structures. optB88-vdW is close kin to rev-vdW-DF2, so their agreement shows little, and RPBE has no dispersion, so it binds large fragments too weakly. A star marks what is adsorbed. Each fragment is alone in its cell on a clean face, where a film that grows is crowded and rough. Energies are electronic, with no zero-point energy unless they say so. The slab is Ni36Si72, with its lowest 54 atoms held, in a cell of 1.15 nm² by 30 Å, with a dipole correction. Its k-mesh is 2×2 shifted for structures and 3×3 shifted for energies, which are extrapolated from a Gaussian smearing of 0.2 eV. Each energy had a search for lower electronic states. rev-vdW-DF2's also tested for a magnet, and the other methods have spin only where it found one. Wavenumbers are with the slab held still, so by the reduced mass the stretch of a bond to one of its atoms is too low, by up to about half where that atom is much the lighter. Reactants and products are each at their lowest found, and apart, from runs that aren't among those timed here. Atoms count as bonded within 1.22 times the sum of their covalent radii plus 0.1 Å, and hollows of different stacking aren't told apart.", "search": "The learned potential PET-MAD began 18 scans and 40 guesses with the bonds half made, and refined the lowest, which it also tried at 24 other places. Another learned potential climbed from 32 copies of the lowest tops. DFT tried 4 of the lowest paths, and a lower one may exist. Moves between sites and conformers are taken to be faster than the step. One calculator jumped between all these structures, which is the likely cause of any warning on its trajectory's energy.", "known_errors": ["Against 15 barriers of small molecules on Ru, Rh, Ir and NiAl, derived from measurements (three are those of functionals that match molecular beams, one of them RPBE), the mean absolute error was 0.41 eV (46% of the mean size) in rev-vdW-DF2, 0.50 (55%) in r²SCAN+rVV10, 0.35 (39%) in optB88-vdW and 0.16 (18%) in RPBE. On average rev-vdW-DF2 put the 7 from the gas 0.56 eV (77%) too low, the 5 splittings on the surface 0.29 eV (31%) too low and the 3 recombinations 0.28 eV (22%) too high. In rev-vdW-DF2, 29 differences between them of over 0.2 eV (0.87 on average) were 58% off, and 86% had the right sign. So rev-vdW-DF2 missed our pass mark (0.2 eV and 25%, with differences under 50% off and 85% right in sign). RPBE met it. Trends between faces are barely tested. No measured case had a halogen, a precursor or a large ligand, or was on Mo or a silicide.", "A random 162 steps were searched again on PET-MAD alone, about three times as hard and from another seed. In rev-vdW-DF2 its top was over 0.1 eV lower (about 14% of a typical barrier) in 24, and that much higher in 11. Only 10 of the lower ones were converged saddles that lead to the products, and those were at most 0.5 eV lower.", "As a test of the program alone, VASP made r²SCAN+rVV10 single points on the same structures for 1099 steps of smaller fragments without spin. Its barriers differed from our DFT code's by a mean 0.004 eV (0.6% of their mean size), and by at most 0.03."], "outcome": "The top is a saddle that was converged on DFT's forces, with a negative curvature along its mode. DFT relaxations from its two sides gave the structures before and after it. Those could stop at 0.05 eV/Å, so either may be a shelf and no true minimum.", "top_above_the_reactants_eV": {"rev-vdW-DF2": 1.14, "r²SCAN+rVV10": 1.28, "optB88-vdW": 1.08, "RPBE": 1.04, "range": "0.24 eV, 21% of their mean size (0.20 eV without RPBE)"}, "reaction_energy_eV": {"rev-vdW-DF2": 1.12, "r²SCAN+rVV10": 1.28, "optB88-vdW": 1.06, "RPBE": 1.05, "range": "0.23 eV, 20% of their mean size (0.22 eV without RPBE)", "signs": "agree"}, "rates": {"about": "By transition-state theory, at kT/h over the highest in free energy of the top and the two sides, with no tunnelling, diffusion or count of equivalent paths. Where two fragments meet, a constant is per site, and is to be multiplied by both coverages. The adsorbate's atoms vibrate harmonically on a rigid slab, with imaginary modes and those under 50 cm⁻¹ raised to that, which understates the entropy of what is loosely bound.", "°C": [200, 300, 400], "forward": {"rev-vdW-DF2_zero_point_change_to_the_top_eV": -0.23, "rev-vdW-DF2_prefactor_over_the_top_at_300_°C_per_s": "5.3e+13", "log10_rate_constant_per_s": {"rev-vdW-DF2": [3.8, 5.7, 7.0], "r²SCAN+rVV10": [2.1, 4.3, 5.8], "optB88-vdW": [4.4, 6.2, 7.4], "RPBE": [4.5, 6.3, 7.5], "range": [2.4, 2.0, 1.7], "range_without_RPBE": [2.3, 1.9, 1.6]}}, "backward": "In every method its free energy only falls, so it's at the theory's ceiling of kT/h, about 1e13 per s."}, "in_rev-vdW-DF2": {"apart": {"NH3*": "N to 1 Si", "I*": "I to 1 Si", "HI*": "no bond to the slab", "NH2*": "N to 1 Si"}, "along_the_path": {"before": {"eV_against_the_top_on_the_structures_mesh": -1.35, "parting_N1–H2_Å": 1.04, "forming_H2–I5_Å": 2.66, "bonded": "N to 1 Si; I to 1 Si"}, "top": {"eV_against_the_top_on_the_structures_mesh": 0.0, "parting_N1–H2_Å": 2.8, "forming_H2–I5_Å": 1.64, "bonded": "N to 1 Si"}, "after": {"eV_against_the_top_on_the_structures_mesh": -0.09, "parting_N1–H2_Å": 3.75, "forming_H2–I5_Å": 1.81, "bonded": "N to 1 Si; H to 1 Si"}}, "at_the_top": {"bonds_to_the_slab_Å": {"N1–Si(s)": [1.73]}, "own_bonds_Å": {"N1–H3": 1.02, "N1–H4": 1.02, "H2–I5": 1.64}, "bader_charge_e": -0.76, "bader_charges_e": {"N1": -1.5, "H2": -0.04, "H3": 0.39, "H4": 0.39, "I5": 0.0}, "work_function_eV": {"clean": 4.74, "with_it": 4.59}, "largest_move_of_a_slab_atom_Å": 0.07, "wavenumbers_cm-1": "229i 8i 14 31 62 129 136 195 252 646 729 1492 2070 3430 3539", "structure_Å": "N1 0.00 0.00 1.79; H2 -0.01 -2.76 2.25; H3 -0.85 0.17 2.32; H4 0.85 0.14 2.33; I5 0.12 -3.70 3.59; Si(s) 0.02 0.00 0.06"}}, "notes_on_the_results": {"doubts": ["The minimum just before the top, with the reactants side by side, lies 0.19 eV below them apart, so the barrier from there is that much higher."]}, "run_times": ["a search for a fragment's poses with the learned potential PET-MAD (112 atoms): 342 s on 16 vCPUs (AMD EPYC).", "a search for a step's saddles with the learned potential PET-MAD (113 atoms): 3,305 s on 16 vCPUs (Intel Xeon).", "rev-vdW-DF2 search for a saddle and its ends in our DFT code, with the learned potential PET-MAD choosing the steps, 2 runs (113 atoms): 600 to 1,695 s each on 16 vCPUs (AMD EPYC, Intel Xeon).", "rev-vdW-DF2 relaxation of a slab in our DFT code (108 atoms): 33 s on 16 vCPUs (AMD EPYC).", "rev-vdW-DF2 single point on a slab in our DFT code, with a search for lower electronic states, 3 runs (108 to 113 atoms): 26 to 967 s each on 16 vCPUs (AMD EPYC, Intel Xeon).", "r²SCAN+rVV10 single point on a slab in our DFT code, with a search for lower electronic states, 2 runs (108 to 113 atoms): 154 to 337 s each on 16 vCPUs (AMD EPYC).", "optB88-vdW single point on a slab in our DFT code, with a search for lower electronic states, 2 runs (108 to 113 atoms): 47 to 63 s each on 16 vCPUs (AMD EPYC).", "RPBE single point on a slab in our DFT code, with a search for lower electronic states, 2 runs (108 to 113 atoms): 34 to 47 s each on 16 vCPUs (AMD EPYC).", "searches for saddles and their ends with a learned potential, and not DFT (113 atoms): 34 s on one shared H100.", "rev-vdW-DF2 force constants of an adsorbate by finite differences in our DFT code (113 atoms): 782 s on 16 vCPUs (Intel Xeon)."]}